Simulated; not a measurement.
{"formula": "Sr2Pt3Zn4Al", "space_group": "P-4m2", "property": "orbital make-up of the electronic states", "method": {"name": "r²SCAN, with Löwdin's projections of the states", "program": "our DFT code", "known_error": "In our tests on 61 crystals, our DFT code and VASP agreed within 0.05 eV on a centre and 1 point on a share nine times in ten, but another choice of orbitals often changes a share by 10 to 60% of itself, and typically moves a centre by 0.1 eV, or by 0.3 for an early metal's d and 0.7 for a metal's p."}, "notes": ["Our DFT code projects the states on free atoms' orbitals, made orthogonal by Löwdin's method, and our own script averages over energy, so counts and shares are approximate.", "A shell's centre is the mean energy of the middle 80% of its filled states, over all its element's atoms, and its marks are the means around their 10% and 90% points. Its count includes its share of the bonds, so a formally empty shell has one too.", "In our tests against measurement (in arXiv:1505.05245 and arXiv:2007.11150), r²SCAN put the d states of Zn and Cd 1.6 to 3.2 eV too high.", "Energies are from the Fermi level, and states are counted down to −12 eV, or −17 for Zn 3d and Al 3p. A shell may have gaps between its marks, so its centre is a mean and needn't be a level. Weight in a distant band can pull a mark far out, and the centre too.", "Densities of states are of both spins, and are converged to about 5%, except beside narrow peaks and in dips. Those at the Fermi level are averaged over about 0.1 eV, so beside a steep edge they take in its tail.", "The empty d shell of Sr is projected on for the shares, and not for the counts.", "The d shell of Sr is wide enough to take in part of the neighbours' states, so its weight at the Fermi level can be too high.", "These states are calculated without spin–orbit coupling, which would split Pt 5d."], "caution": "Some of these results are doubtful; see the notes after them.", "structure": {"cell": {"a": 4.15, "c": 11.343}, "sites": [["Sr", "2g", 0, 0.5, 0.2567], ["Pt", "1a", 0, 0, 0], ["Pt", "2g", 0, 0.5, 0.6342], ["Zn", "1c", 0.5, 0.5, 0.5], ["Zn", "1d", 0, 0, 0.5], ["Zn", "2g", 0, 0.5, 0.861], ["Al", "1b", 0.5, 0.5, 0]], "relaxed_in": "r²SCAN", "starting_structure": "a calculated one from the Alexandria database"}, "values": {"filled_shells": {"Pt 5d": {"electrons_per_atom": 9.4, "centre_eV": -3.09, "lower_mark_eV": -4.8, "upper_mark_eV": -2.0}, "Zn 3d": {"electrons_per_atom": 10.0, "centre_eV": -7.33, "lower_mark_eV": -7.6, "upper_mark_eV": -6.9}, "Al 3p": {"electrons_per_atom": 2.8, "centre_eV": -2.96, "lower_mark_eV": -6.6, "upper_mark_eV": -0.3}}, "states_at_the_fermi_level_per_eV_per_atom": 0.4, "mean_states_per_eV_per_atom_in_ranges_from_the_fermi_level": {"−1.5 to 0 eV": 0.36, "−0.3 to 0 eV": 0.42, "0 to 0.3 eV": 0.37, "0 to 1.5 eV": 0.4}, "shares_at_the_fermi_level_percent": {"Al 3p": 20, "Sr 4d": 19, "Pt 5d": 17, "Zn 3d": 1, "the rest": 42}, "states_at_the_fermi_level_per_eV_per_atom_of_its_element": {"Sr 4d": 0.38, "Pt 5d": 0.23, "Zn 3d": 0.011, "Al 3p": 0.8}}, "ground_state": {"method": "r²SCAN", "program": "our DFT code", "energy_above_hull_meV_per_atom": 84, "magnetic_order": "none"}, "notes_on_the_results": {"notes": ["Within 1.5 eV of the Fermi level the density of states, per eV and atom and averaged over about 0.1 eV, is highest (0.48) at the lower end of that range. Within 1.5 eV of the Fermi level it is lowest (0.28) at −0.80 eV.", "The rest of the states lies in shells that aren't named, such as most elements' outer s, or in no orbital, as between the atoms. At the Fermi level it is so large that the named shells are a poor description. Most metals' empty p shells aren't projected on, so their neighbours' counts and shares take in part of that weight."]}, "run_times": {"this_property": ["Our DFT code, r²SCAN single point with density of states, 2 runs (10 atoms, 243 k-points, 1,536-point k-mesh for the density of states): 30 s each on 16 vCPUs.", "Of these, the runs added for the analysis of the shells (methods run: r²SCAN) used 8.0 vCPU-minutes.", "Of these, the runs added for the analysis of the Fermi level (methods run: r²SCAN) used 8.0 vCPU-minutes.", "A calculation may also rest on runs that weren't added for it."]}}